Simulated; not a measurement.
{"formula": "MgGeN2", "space_group": "Cm", "property": "point defect", "of": {"defect": "Ge on N's site", "site": ["N", "2a", 0.2004, 0, 0.0944]}, "method": {"name": "HSE06 supercell at one k-point, with the atoms held where r²SCAN left them after a search in PBEsol, and corrected for its size", "program": "VASP 6.6.1, with our DFT code for the band gap and the permittivities, and pydefect 0.10.1 for the correction"}, "notes": ["Only the nearest neighbours are listed, so longer bonds may be left out.", "The remaining notes are on the crystal's structure and ground state.", "The gap in r²SCAN is typically 20 to 30% too narrow, by our tests."], "caution": "Some of these results are doubtful; see the notes after them.", "values": {"host_band_gap_eV": 2.76, "stable_charges": [2, 1, 0, -1], "further_charges_may_be_stable": true, "transition_levels": [{"charges": "+2/+1", "above_valence_band_eV": 0.22, "below_conduction_band_eV": 2.54}, {"charges": "+1/0", "above_valence_band_eV": 0.81, "below_conduction_band_eV": 1.94}, {"charges": "0/-1", "above_valence_band_eV": 1.96, "below_conduction_band_eV": 0.8}]}, "structure": {"cell": {"a": 10.547, "b": 3.149, "c": 5.738, "beta": 98.56}, "sites": [["Mg", "2a", 0, 0, 0], ["Mg", "2a", 0.2491, 0, 0.7536], ["Ge", "2a", 0.4955, 0, 0.5144], ["Ge", "2a", 0.7463, 0, 0.2661], ["N", "2a", 0.2004, 0, 0.0944], ["N", "2a", 0.4428, 0, 0.7956], ["N", "2a", 0.6728, 0, 0.5405], ["N", "2a", 0.9296, 0, 0.3325]], "relaxed_in": "r²SCAN", "starting_structure": "a calculated one from the Alexandria database"}, "ground_state": {"method": "r²SCAN", "program": "our DFT code", "energy_above_hull_meV_per_atom": 99, "magnetic_order": "none"}, "notes_on_the_results": {"notes": ["Charges from +3 to −1 were calculated, in a supercell of 80 atoms whose images lie 10.5 Å apart. There, at one mean-value k-point, away from Γ, VASP relaxed 18 defect structures with PBEsol, and then, with r²SCAN, the best at each charge that the defect held. A relaxation stops, often at its first step in the second functional, once it is predicted to gain under 4 meV more in the first or 8 meV in the second, and that gain is counted. One that runs out of steps may have up to 50 meV left. The size correction (after Kumagai and Oba) uses a static permittivity of 7.8 to 10.1 by axis. Of three sites it is on the one that is lowest at a charge of −1, by 0.78 and 1.55 eV in PBEsol. Its other charges were started only there, and on another site its levels may differ. Of the four sites that N has, only three were calculated.", "VASP then ran HSE06 on five of the defect's structures and on the perfect cell, with the atoms held. Those are the states that were stable in r²SCAN or might become so, and the hybrid hasn't tested any other charge. The valence-band top is the perfect cell's highest level, moved by r²SCAN's step from its k-point to the true top, and the gap of 2.8 eV is HSE06's by our DFT code.", "As the Fermi level rises through the gap, the defect's charge seems to go from +2 to +1, then 0, then −1. (+2/+1) lies 0.22 eV above the valence-band top and 2.54 eV below the conduction-band bottom. (+1/0) lies 0.81 eV above the valence-band top and 1.94 eV below the conduction-band bottom. (0/−1) lies 1.96 eV above the valence-band top and 0.80 eV below the conduction-band bottom.", "Counting from the valence-band top, the study from r²SCAN's energies, in the same gap, has (+2/+1) at 0.22 eV; (+1/0) at 0.87 eV; (0/−1) at 2.01 eV.", "At a charge of −1, it has 2 Ge at 2.23 Å and 2 Mg at 2.34 to 2.37 Å, where N had 2 Ge at 1.88 Å and 2 Mg at 2.10 Å, and lies 0.3 Å off the site. At a charge of 0, with one unpaired electron and 56% of the atoms' spin on one Ge, it has 2 Ge at 2.27 Å and 2 Mg at 2.36 to 2.48 Å, where N had 2 Ge at 1.88 Å and 2 Mg at 2.10 Å, and lies 0.3 Å off the site. At a charge of +1, it has 2 Ge at 2.32 Å and 2 Mg at 2.35 to 2.65 Å, where N had 2 Ge at 1.88 Å and 2 Mg at 2.10 Å, and lies 0.4 Å off the site. At a charge of +2, with one unpaired electron and 54% of the atoms' spin on one Ge, it has 1 N at 2.14 Å, 2 Ge at 2.34 to 2.58 Å and 2 Mg at 2.49 to 2.53 Å, where N had 2 Ge at 1.88 Å and 2 Mg at 2.10 Å, and lies 0.8 Å off the site, and one Mg atom has moved 1.0 Å away from the defect's site.", "That near the valence-band top, and at so high a charge, (+2/+1) may not lie in the gap at all, given the error of the correction for the cell's size.", "The study in r²SCAN has these doubts, which the hybrid hasn't tested. A separate search, for the crystal's doping limits, found this defect lower, with a formation energy at the valence-band top of 2.62 eV at a charge of +4, 2.12 eV at +3, 2.34 eV at +2 and 3.36 eV at +1, though perhaps on another site. So a stable charge or a level may be missing or wrong here.", "In the study in r²SCAN, the last hole at a charge of +2 is bound hardly more deeply, if at all, than one that traps itself in the perfect crystal, which gains 0.17 eV with its self-interaction avoided. So it may belong or pass to the host, and that charge may not be stable. HSE06 often makes so wide a gap too narrow, by a few tenths of an eV or, in the widest, by over 2 eV, so levels may lie further from one edge or both than is given, and one just inside the true gap may be missed.", "The remaining notes are on the crystal's structure and ground state.", "The crystal lies 99 meV per atom above another structure of this formula, one from the Materials Project in space group Pna2_1."], "on_the_method": {"known_error": "This sort of defect wasn't checked systematically, but donors' levels deeper than 0.1 eV were 0.3 eV from measured ones on average, and anion vacancies' 0.5 eV."}}, "run_times": {"this_property": ["Our DFT code, r²SCAN single point (8 atoms, 96 k-points): 9 s on 4 vCPUs (Intel Xeon).", "Our DFT code, HSE06 single point with band energies (8 atoms, 96 k-points, bands at 2 k-points): 14 min on 16 vCPUs (Intel Xeon).", "Our DFT code, r²SCAN single point with band energies (8 atoms, 225 k-points, bands at 4 k-points): 12 s on 4 vCPUs (Intel Xeon).", "Our DFT code, r²SCAN DFPT Γ-point phonons, permittivity and Born charges with their ground state (8 atoms, 160 k-points, further k-points of its own for the field's response): 42 s on 16 vCPUs (Intel Xeon).", "pydefect, finite-size charge corrections, 23 runs: 2 s each on 4 vCPUs (AMD EPYC), summing to 46 s.", "Its runs, timed or not, include those on the perfect crystal, and the semilocal search for the defect's structures."]}}